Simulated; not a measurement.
{"formula": "Bi4Ti3O12", "space_group": "Pc", "property": "point defect", "of": {"defect": "interstitial H"}, "method": {"name": "HSE06 supercell at one k-point, with the atoms held where r²SCAN left them after a search in PBEsol, and corrected for its size", "program": "VASP 6.6.1, with our DFT code for the band gap and the permittivities, and pydefect 0.10.1 for the correction", "known_error": "Hydrogen's levels were 0.09 eV from measured ones on average in eight semiconductors, though in wide gaps it came out deep where a shallow state is also seen."}, "notes": ["Charges from +1 to −1 were calculated, in a supercell of 152 atoms whose images lie 10.9 Å apart. There, at one mean-value k-point, away from Γ, VASP relaxed eleven defect structures with PBEsol, and then, with r²SCAN, the best at each charge that the defect held. A relaxation stops, often at its first step in the second functional, once it is predicted to gain under 4 meV more in the first or 8 meV in the second, and that gain is counted. One that runs out of steps may have up to 50 meV left. The size correction (after Kumagai and Oba) uses a static permittivity of 51 to 102 by axis.", "Only its likeliest places were calculated, so a lower one may have been missed. Only the nearest neighbours are listed, so longer bonds may be left out.", "In such a compound of Bi and Ti, HSE06's gap may be too wide as well as too narrow, and the levels' depths err with it.", "The remaining notes are on the crystal's structure and ground state.", "With spin–orbit coupling a gap in r²SCAN is usually too narrow, so it needn't be nearer the real one than the gap without."], "caution": "Some of these results are doubtful; see the notes after them.", "values": {"host_band_gap_eV": 3.83, "stable_charges": [1, 0, -1], "transition_levels": [{"charges": "+1/0", "above_valence_band_eV": 3.01, "below_conduction_band_eV": 0.82}, {"charges": "0/-1", "above_valence_band_eV": 3.56, "below_conduction_band_eV": 0.28}]}, "structure": {"cell": {"a": 16.789, "b": 5.41, "c": 5.464, "beta": 99.33}, "sites": [["Bi", "2a", 0, 0.227, 0], ["Bi", "2a", 0.154, 0.2712, 0.5815], ["Bi", "2a", 0.4459, 0.2464, 0.7437], ["Bi", "2a", 0.7114, 0.25, 0.8803], ["Ti", "2a", 0.3225, 0.2508, 0.2317], ["Ti", "2a", 0.5814, 0.2524, 0.3573], ["Ti", "2a", 0.8346, 0.252, 0.49], ["O", "2a", 0.0782, 0.4896, 0.8176], ["O", "2a", 0.0784, 0.01, 0.3177], ["O", "2a", 0.2183, 0.3041, 0.1861], ["O", "2a", 0.3347, 0.0352, 0.5378], ["O", "2a", 0.3584, 0.4838, 1.0006], ["O", "2a", 0.4656, 0.1856, 0.348], ["O", "2a", 0.5661, 0.4633, 0.6677], ["O", "2a", 0.6004, 0.0267, 0.1244], ["O", "2a", 0.6983, 0.3229, 0.4671], ["O", "2a", 0.8001, 0.0282, 0.2177], ["O", "2a", 0.8276, 0.4515, 0.8026], ["O", "2a", 0.9397, 0.191, 0.5527]], "relaxed_in": "r²SCAN", "starting_structure": "a calculated one from the Materials Project"}, "ground_state": {"method": "r²SCAN", "program": "our DFT code", "energy_above_hull_meV_per_atom": 0, "magnetic_order": "none"}, "notes_on_the_results": {"notes": ["VASP then ran HSE06 on four of the defect's structures and on the perfect cell, with the atoms held. Those are the states that were stable in r²SCAN or might become so, and the hybrid hasn't tested any other charge. The valence-band top is the perfect cell's highest level, moved by r²SCAN's step from its k-point to the true top, and the gap of 3.8 eV is HSE06's by our DFT code. These values leave out spin–orbit coupling, which narrows the ground state's gap by 0.13 eV.", "As the Fermi level rises through the gap, the defect's charge goes from +1 to 0, then −1. (+1/0) lies 3.01 eV above the valence-band top and 0.82 eV below the conduction-band bottom. (0/−1) lies 3.56 eV above the valence-band top and 0.28 eV below the conduction-band bottom.", "Counting from the valence-band top, the study from r²SCAN's energies, in the same gap, has (+1/−1) at 3.22 eV.", "At a charge of +1, it has 1 O at 0.97 Å. At a charge of 0, with one unpaired electron and 91% of the atoms' spin on one Ti, it has 1 O at 0.97 Å. At a charge of −1, it has 1 Ti at 1.78 Å and 1 Bi at 2.15 Å.", "At a charge of 0, HSE06 leaves a force of 0.8 eV/Å, net of any in the perfect cell, on an atom, so that state might gain up to some tenths of an eV by relaxing.", "The remaining notes are on the crystal's structure and ground state.", "The ground state's band edges weren't searched for again with spin–orbit coupling, so its gap with that may be too wide.", "Without spin–orbit coupling, a wide gap in r²SCAN of an oxide of Bi is typically within about 10% of the measured edge of absorption."]}, "run_times": {"this_property": ["Our DFT code, r²SCAN single point (38 atoms, 24 k-points): 41 s on 4 vCPUs (AMD EPYC).", "Our DFT code, HSE06 single point with band energies (38 atoms, 30 k-points, bands at 4 k-points): 5.2 min on 32 vCPUs (AMD EPYC).", "Our DFT code, r²SCAN single point with band energies (38 atoms, 50 k-points, bands at 4 k-points): 23 s on 16 vCPUs (AMD EPYC).", "Our DFT code, r²SCAN DFPT Γ-point phonons, permittivity and Born charges with their ground state (38 atoms, 40 k-points, further k-points of its own for the field's response): 6.8 min on 16 vCPUs (AMD EPYC).", "Our DFT code, r²SCAN DFPT Γ-point phonons with their ground state (38 atoms, 120 k-points): 25 min on 16 vCPUs (AMD EPYC).", "pydefect, finite-size charge corrections, 20 runs: 2 to 10 s each on 4 vCPUs, summing to 91 s.", "Its runs, timed or not, include those on the perfect crystal, and the semilocal search for the defect's structures."]}}